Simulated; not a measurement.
{"step": "Al(CH3)3* → Al(CH3)2* + CH3*", "face": "Al₃Ta(110)", "about": "Part of a network of reactions for the thermal atomic layer deposition of Al3Ta on itself. The slab was cut from the crystal at rev-vdW-DF2's lattice (a = 3.846, c = 8.550 Å), and is 8.1 Å thick, with its lowest 57% of atoms held and Al outermost. In rev-vdW-DF2 it had the lowest surface energy of 23 endings of 9 low-index faces that aren't polar, each in its smallest cell, at chemical potentials midway between those of the film's equilibria with its two neighbouring solids. In rev-vdW-DF2's tests of this slab with Cl, CO and an adatom, a finer k-mesh than the energies' moved an energy of adsorption by up to 0.01 eV (0.7%), a wider cell (where the site was the same) by 0.01 eV (0.6%), and more held layers by 0.04 eV (2.3%), where the percentages are of those energies' mean size.", "method": "Plane-wave PAW DFT in our DFT code. rev-vdW-DF2 made the structures and vibrations, from starts that learned potentials proposed, and r²SCAN+rVV10, optB88-vdW and RPBE are single points on those structures. optB88-vdW is close kin to rev-vdW-DF2, so their agreement shows little, and RPBE has no dispersion, so it binds large fragments too weakly. A star marks what is adsorbed. Each fragment is alone in its cell on a clean face, where a film that grows is crowded and rough. Energies are electronic, with no zero-point energy unless they say so. The slab is Al66Ta18, with its lowest 48 atoms held, in a cell of 1.40 nm² by 25 Å, with a dipole correction. Its k-mesh is 2×2 shifted for structures and 3×3 for energies, which are extrapolated from a Gaussian smearing of 0.2 eV. Each energy had a search for lower electronic states. rev-vdW-DF2's also tested for a magnet, and the other methods have spin only where it found one. Wavenumbers are with the slab held still, so by the reduced mass the stretch of a bond to one of its atoms is too low, by up to about half where that atom is much the lighter. Reactants and products are each at their lowest found, and apart, from runs that aren't among those timed here. For a metal complex that any cycle doses, a whole silane, H2, O2, O3 and N2O, that is only among the forms in which it lands from the gas. Free molecules and solids were relaxed in rev-vdW-DF2 too, in cells and meshes of their own, and each method has one cutoff for them and the slab. Atoms count as bonded within 1.22 times the sum of their covalent radii plus 0.1 Å, and hollows of different stacking aren't told apart.", "search": "The learned potential PET-MAD began 18 scans and 40 guesses with the bonds half made, and refined the lowest, which it also tried at 24 other places. Another learned potential climbed from 32 copies of the lowest tops. DFT tried 2 of the lowest paths, and a lower one may exist. Moves between sites and conformers are taken to be faster than the step. One calculator jumped between all these structures, which is the likely cause of any warning on its trajectory's energy.", "known_errors": ["Against 15 barriers of small molecules on Ru, Rh, Ir and NiAl, derived from measurements (three are those of functionals that match molecular beams, one of them RPBE), the mean absolute error was 0.41 eV (46% of the mean size) in rev-vdW-DF2, 0.50 (55%) in r²SCAN+rVV10, 0.35 (39%) in optB88-vdW and 0.16 (18%) in RPBE. On average rev-vdW-DF2 put the 7 from the gas 0.56 eV (77%) too low, the 5 splittings on the surface 0.29 eV (31%) too low and the 3 recombinations 0.28 eV (22%) too high. In rev-vdW-DF2, 29 differences between them of over 0.2 eV (0.87 on average) were 58% off, and 86% had the right sign. So rev-vdW-DF2 missed our pass mark (0.2 eV and 25%, with differences under 50% off and 85% right in sign). RPBE met it. Trends between faces are barely tested. No measured case had a halogen, a precursor or a large ligand, or was on Mo or a silicide.", "In all 26 whole reactions that were checked against tabulated enthalpies (of metal halides, carbonyls and RuO₄), all four methods put the way from the gaseous precursor to the film too far uphill, by a mean 1.6 to 1.9 eV a molecule (47% to 57% of the mean size). Their spread doesn't show this error, and how it's shared among the steps is unknown.", "A random 162 steps were searched again on PET-MAD alone, about three times as hard and from another seed. In rev-vdW-DF2 its top was over 0.1 eV lower (about 14% of a typical barrier) in 24, and that much higher in 11. Only 10 of the lower ones were converged saddles that lead to the products, and those were at most 0.5 eV lower.", "As a test of the program alone, VASP made r²SCAN+rVV10 single points on the same structures for 1099 steps of smaller fragments without spin. Its barriers differed from our DFT code's by a mean 0.004 eV (0.6% of their mean size), and by at most 0.03."], "outcome": "The top is a saddle that was converged on DFT's forces, with a negative curvature along its mode. DFT relaxations from its two sides gave the structures before and after it. Those could stop at 0.05 eV/Å, so either may be a shelf and no true minimum. The saddle's mode hardly changes the reacting Al–C distance, so it's mainly another motion, such as a turn, a slide or an approach to the slab.", "top_above_the_reactants_eV": {"rev-vdW-DF2": 0.31, "r²SCAN+rVV10": 0.38, "optB88-vdW": 0.29, "RPBE": 0.27, "range": "0.11 eV, 35% of their mean size (0.09 eV without RPBE)"}, "top_above_the_free_molecule_eV": {"rev-vdW-DF2": -0.87, "r²SCAN+rVV10": -1.01, "optB88-vdW": -0.83, "RPBE": 0.01, "range": "1.02 eV, 150% of their mean size (0.18 eV without RPBE)", "signs": "too near zero to tell"}, "reaction_energy_eV": {"rev-vdW-DF2": 0.18, "r²SCAN+rVV10": 0.34, "optB88-vdW": 0.12, "RPBE": 0.01, "range": "0.33 eV, 203% of their mean size (0.22 eV without RPBE)", "signs": "too near zero to tell"}, "rates": {"about": "By transition-state theory, at kT/h over the highest in free energy of the top and the two sides, with no tunnelling, diffusion or count of equivalent paths. Where two fragments meet, a constant is per site, and is to be multiplied by both coverages. The adsorbate's atoms vibrate harmonically on a rigid slab, with imaginary modes and those under 50 cm⁻¹ raised to that, which understates the entropy of what is loosely bound.", "°C": [200, 300, 400], "forward": {"rev-vdW-DF2_zero_point_change_to_the_top_eV": -0.02, "rev-vdW-DF2_prefactor_over_the_top_at_300_°C_per_s": "3.5e+12", "log10_rate_constant_per_s": {"rev-vdW-DF2": [9.4, 10.0, 10.4], "r²SCAN+rVV10": [8.7, 9.3, 9.8], "optB88-vdW": [9.6, 10.2, 10.5], "RPBE": [9.8, 10.3, 10.7], "range": [1.1, 1.0, 0.9], "range_without_RPBE": [0.9, 0.9, 0.7]}}, "backward": {"rev-vdW-DF2_zero_point_change_to_the_top_eV": 0.01, "rev-vdW-DF2_prefactor_over_the_top_at_300_°C_per_s": "1.5e+11", "log10_rate_constant_per_s": {"rev-vdW-DF2": [9.7, 9.9, 10.1], "r²SCAN+rVV10": [10.7, 10.8, 10.8], "optB88-vdW": [9.3, 9.6, 9.9], "RPBE": [8.3, 8.8, 9.2], "range": [2.4, 2.0, 1.6], "range_without_RPBE": [1.4, 1.2, 0.9]}}, "from_the_gas": {"about": "Of an ideal gas that is trapped at every collision, and then either leaves or takes this step, on 15 sites a nm².", "collisions_per_site_and_s_at_10_Pa": [9500.0, 8600.0, 8000.0], "log10_chance_per_collision": {"rev-vdW-DF2": [0.0, 0.0, -0.1], "r²SCAN+rVV10": [0.0, 0.0, 0.0], "optB88-vdW": [0.0, 0.0, -0.2], "RPBE": [-6.4, -6.2, -6.1], "range": [6.4, 6.2, 6.1], "range_without_RPBE": [0.0, 0.0, 0.2]}}}, "in_rev-vdW-DF2": {"apart": {"Al(CH3)3*": "Al to 2 Al and 1 Ta; C to 1 Al (×2)", "Al(CH3)2*": "Al to 4 Al and 1 Ta", "CH3*": "C to 1 Al"}, "along_the_path": {"before": {"eV_against_the_top_on_the_structures_mesh": -0.31, "parting_Al1–C10_Å": 2.23, "bonded": "Al to 2 Al and 1 Ta; C to 1 Al (×2)"}, "top": {"eV_against_the_top_on_the_structures_mesh": 0.0, "parting_Al1–C10_Å": 3.39, "bonded": "Al to 3 Al and 1 Ta; C to 1 Al"}, "after": {"eV_against_the_top_on_the_structures_mesh": -0.12, "parting_Al1–C10_Å": 3.48, "bonded": "Al to 3 Al and 1 Ta; C to 1 Al (×2)"}}, "at_the_top": {"bonds_to_the_slab_Å": {"Al1–Al(s)": [2.67, 2.73, 3.15], "Al1–Ta(s)": [2.76], "C10–Al(s)": [2.02]}, "own_bonds_Å": {"Al1–C2": 2.02, "Al1–C6": 2.04}, "bader_charge_e": -0.82, "bader_charges_e": {"Al1": 1.45, "C2": -0.73, "C6": -0.76, "C10": -0.68}, "work_function_eV": {"clean": 4.01, "with_it": 3.97}, "d_band_centre_of_the_bonded_atoms_when_clean_eV": 0.47, "largest_move_of_a_slab_atom_Å": 0.31, "wavenumbers_cm-1": "66i 71 77 89 131 139 156 184 198 207 239 256 446 500 529 554 592 598 611 629 693 1161 1179 1191 1370 1377 1383 1385 1396 1406 2875 2896 2903 2926 2964 2974 2980 2989 2994", "structure_Å": "Al1 0.00 0.00 1.42; C2 0.82 -1.38 2.63; H3 0.80 -2.47 2.43; H4 1.87 -1.11 2.81; H5 0.27 -1.25 3.59; C6 0.14 1.65 2.61; H7 1.03 1.55 3.25; H8 -0.76 1.53 3.24; H9 0.09 2.71 2.28; C10 -2.36 -2.26 2.32; H11 -3.33 -2.70 2.60; H12 -1.58 -2.89 2.78; H13 -2.32 -1.26 2.80; Ta(s) -0.81 -0.04 -1.22; Al(s) 1.91 -0.03 -1.08; Al(s) 0.55 -2.22 -0.06; Al(s) 0.54 2.18 -0.01; Al(s) -2.23 -2.21 0.30"}}, "run_times": ["a search for a fragment's poses with the learned potential PET-MAD (97 atoms): 1,366 s on 16 vCPUs (Intel Xeon).", "a search for a step's saddles with the learned potential PET-MAD (97 atoms): 823 s on 16 vCPUs (AMD EPYC).", "rev-vdW-DF2 search for a saddle and its ends in our DFT code, with the learned potential PET-MAD choosing the steps, 2 runs (97 atoms): 393 to 640 s each on 16 vCPUs (AMD EPYC, Intel Xeon).", "rev-vdW-DF2 relaxation of a slab in our DFT code (84 atoms): 35 s on 16 vCPUs (AMD EPYC).", "rev-vdW-DF2 single point on a slab in our DFT code, with a search for lower electronic states, 3 runs (84 to 97 atoms): 18 to 240 s each on 16 vCPUs (AMD EPYC).", "r²SCAN+rVV10 single point on a slab in our DFT code, with a search for lower electronic states, 2 runs (84 to 97 atoms): 126 to 152 s each on 16 vCPUs (AMD EPYC).", "optB88-vdW single point on a slab in our DFT code, with a search for lower electronic states, 2 runs (84 to 97 atoms): 29 to 109 s each on 16 vCPUs (AMD EPYC, Intel Xeon).", "RPBE single point on a slab in our DFT code, with a search for lower electronic states, 2 runs (84 to 97 atoms): 28 to 56 s each on 16 vCPUs (AMD EPYC).", "searches for saddles and their ends with a learned potential, and not DFT (97 atoms): 40 s on one shared H100.", "rev-vdW-DF2 force constants of an adsorbate by finite differences in our DFT code, 3 runs (97 atoms): 385 to 476 s each on 16 vCPUs (AMD EPYC)."]}